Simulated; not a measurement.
{"formula": "Ba2LaBiO6", "space_group": "Fm-3m", "property": "electric field gradients and quadrupole couplings", "method": {"name": "r²SCAN", "program": "dft", "known_error": "In our tests on 74 crystals, 83 quadrupole couplings of various elements lay typically 10% from the measured ones, and within 25% four times in five, though small ones can be far off."}, "notes": ["The gradients are for atoms at rest. Vzz is the tensor's principal value of largest size. A coupling is the size of eQVzz/h, for the isotope's tabulated quadrupole moment Q (Stone, IAEA, INDC(NDS)-0833, 2021).", "Spin–orbit coupling is left out, which can move the gradients at and beside Bi. In our tests it moved some heavy elements' by next to nothing, and Bi's in Bi₂Se₃ by over half.", "The remaining notes are on the crystal's structure and ground state.", "The gap in r²SCAN is typically 20 to 30% too narrow, by our tests."], "structure": {"cell": {"a": 8.843}, "sites": [["Ba", "8c", 0.25, 0.25, 0.25], ["La", "4a", 0, 0, 0], ["Bi", "4b", 0.5, 0.5, 0.5], ["O", "24e", 0.2635, 0, 0]], "relaxed_in": "r²SCAN", "starting_structure": "a calculated one from the Open Quantum Materials Database"}, "values": {"sites": {"Ba": {"Vzz_1e21_V_per_m2": 0.0}, "La": {"Vzz_1e21_V_per_m2": 0.0}, "Bi": {"Vzz_1e21_V_per_m2": 0.0}, "O": {"Vzz_1e21_V_per_m2": 6.39, "asymmetry": 0.0, "Vzz_axis": "along ⟨100⟩ (along its bonds to Bi and La)", "isotope": "17O", "quadrupole_coupling_size_MHz": 3.95, "highest_NQR_line_MHz": 1.19}}}, "ground_state": {"method": "r²SCAN", "program": "dft", "energy_above_hull_meV_per_atom": 29, "magnetic_order": "none"}, "notes_on_the_results": {"notes": ["Among the atoms of O, Vzz lies along 3 different directions.", "By Löwdin's projections, O's p orbital along the axis of Vzz holds 1.52 electrons, and the two across it 1.74 each on average. These counts move charge from anions to cations, so they compare only between sites with like neighbours, and to about 0.03 electron. In our tests such counts followed large changes of a gradient, but not always those of about 10%.", "The remaining notes are on the crystal's structure and ground state.", "The crystal lies 29 meV per atom above another structure of this formula, one from the Materials Project in space group C2/m."]}, "run_times": {"this_property": ["r²SCAN single point with electric field gradients (10 atoms, 6×6×6 k-mesh): 6 s on 4 vCPUs (AMD EPYC).", "r²SCAN single point (10 atoms, 6×6×6 k-mesh): 13 s on 4 vCPUs (Intel Xeon).", "Together these used 76 vCPU-seconds."]}}